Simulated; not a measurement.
{"material": "amorphous Hf₂Si₂O₅N₂", "defect": "F in place of O", "method": "These results are calculated by density functional theory, in the hybrid HSE06 unless a key names another functional. The film is modelled by 6 periodic cells, with no surface, which were chosen from 12 for a low energy, a wide gap and few dangling bonds. First the learned potential PET-MAD-S 1.6 quenched them from the melt at about 70 K/ps, with springs to keep hot anions from pairing. r²SCAN then aged each by keeping whichever of over 100 local disturbances lowered it, and r²SCAN+rVV10 relaxed it to zero stress. Plain r²SCAN then relaxed its atoms once more. Each site is a random O atom of a cell. The film only relaxes about the defect, and isn't melted or annealed with it, so an impurity that was there during growth may be bonded otherwise. Our plane-wave PAW DFT code relaxed each charge at fixed volume and spin, first in r²SCAN (500 eV) from distorted starts and from the neighbouring charges' structures, and then in HSE06 (450 eV) from the best of those, at Γ. Spin–orbit coupling and zero-point motion are left out. Charged cells have Kumagai and Oba's correction, and vertical levels that of Gake et al., both in our own code, with the film's dielectric constants from perturbation theory in r²SCAN, at Γ in one to three of its cells.", "known_error": "In our tests, mostly on vacancies, H and main-group guests in oxides and nitrides, a site's thermodynamic level in HSE06 moved by 0.05 eV in VASP at the same structures (root mean square), by 0.2 in a cell four times as large, and by 0.2 with 60% more starts, which moved a mean of six sites by 0.1. Most hardly moved, and a few by 1 eV or more. Those starts moved HSE06's vertical levels by 0.4 eV, and formation energies in both HSE06 and r²SCAN by 0.2, apart from two sites in Si₃N₄. Where we compared them, HSE06's gaps of such cells lay from about 1.5 eV under measured ones (SiO₂ and AlN) to about 1 over (Nb₂O₅), so whether a level near an edge is in a real film's gap isn't settled.", "check_against_measurements": "We found no measured level of an identified defect in an amorphous nitride. In HSE06, eleven vertical levels in amorphous oxides were 0.9 eV from measured absorption, photoemission and detrapping energies (root mean square), which misses our bar of 0.6, though an absorption also has the attraction that these leave out. The error in a change was 1.2 eV, against 2.1 for predicting none. HSE06's thermodynamic levels in two silicate glasses failed against redox potentials in melts: under 80% of pairs were in order, and changes were worse than predicting none. A melt compensates each charge and these cells don't, and the errors follow the defect's charge, by about 1 eV for each unit.", "definitions": "A level is the Fermi level at which two relaxed charges are equal in energy, whatever barrier lies between them. A vertical level keeps the atoms of its first charge, and has no attraction between electron and hole. Each method's edges are its own highest filled and lowest empty levels of the same cell with nothing added. They can be tail states, and they and the film's own traps can lie on the miscoordinated atoms that a fast quench leaves. U is the level at which a charge gains an electron less that at which it loses one. It is given only at sites where every carrier is on or beside the defect, so its mean needn't be the difference of the mean levels. A carrier counts as spread if under about half of it lies in a sphere of 15 atoms' volume. So small a cell can't hold a shallow, hydrogen-like state. A state with no unpaired electron is spin-restricted. Each method has its own state of each charge, which is the lowest that it found, except that one with a spread carrier has to be 0.7 eV lower to count, and one with a carrier trapped elsewhere 0.5 eV. Charges that weren't tried can be lower, as the film itself can trap further carriers. A bond is any contact within 0.45 Å of the covalent radii's sum that no third atom bridges at over 80°. Formation energies have the Fermi level at the method's own valence edge, and exchange atoms with F₂ molecules and O₂ molecules. They leave out what the glass itself gained, where undoing the defect shows a gain. An atom's spin or share is that in its Voronoi cell.", "charges_tried": ["+1", "0", "−1"], "site": "5 of 6", "place_angstrom": [4.63, 1.17, 7.47], "bonds_of_the_O_that_was_there_in_r2scan": "Si at 1.60, Hf at 1.95 Å", "the_host_cells_atoms_by_number_of_bonds_in_r2scan": {"Hf": {"4": 2, "5": 2, "6": 10, "7": 6}, "N": {"3": 11, "4": 8, "5": 1}, "O": {"2": 23, "3": 24, "4": 3}, "Si": {"4": 20}}, "structure_before_relaxing_made_from_the_r2scan_host": {"lattice_angstrom": [[10.618, -0.481, -0.106], [-0.513, 11.614, -0.284], [-0.089, -0.256, 11.61]], "positions_angstrom": {"Hf1": [6.09, 10.87, 4.7], "Hf2": [5.88, 0.7, 11.68], "Hf3": [9.76, 3.67, 6.21], "Hf4": [1.76, 4.45, 9.17], "Hf5": [2.47, 8.96, 8.69], "Hf6": [9.91, 1.91, 2.24], "Hf7": [1.46, 0.13, 4.27], "Hf8": [2.86, 9.08, 4.97], "Hf9": [1.27, 7.53, 0.09], "Hf10": [4.61, 1.4, 3.72], "Hf11": [6.99, 8.47, 8.68], "Hf12": [1.08, 6.0, 3.4], "Hf13": [9.9, 6.25, 8.95], "Hf14": [1.81, 0.58, 9.73], "Hf15": [5.32, -0.4, 8.41], "Hf16": [8.43, -0.03, 9.3], "Hf17": [5.89, 6.72, 4.88], "Hf18": [1.42, 6.44, 6.51], "Hf19": [10.07, 9.62, 10.82], "Hf20": [10.38, 9.17, 7.0], "N21": [6.14, 7.63, 6.65], "N22": [10.36, 0.13, 10.39], "N23": [6.43, 0.44, 9.86], "N24": [4.68, 5.22, 5.79], "N25": [2.71, 1.22, 2.49], "N26": [1.7, 9.86, 3.48], "N27": [3.56, 3.17, 3.98], "N28": [1.33, 4.07, 2.5], "N29": [8.08, 9.82, 10.1], "N30": [0.23, 5.09, 7.69], "N31": [3.77, 3.9, 9.77], "N32": [4.62, 10.05, 6.0], "N33": [8.84, 2.13, 9.4], "N34": [4.44, 7.88, 3.98], "N35": [3.41, 7.6, 6.94], "N36": [6.13, 10.68, 0.53], "N37": [3.26, 1.52, 11.28], "N38": [-0.24, 3.24, 0.46], "N39": [10.15, 5.33, 4.83], "N40": [0.63, 1.97, 3.83], "O41": [10.26, 7.29, 3.1], "O42": [2.8, 5.41, 7.72], "O43": [8.35, 2.83, 2.98], "O44": [2.47, 7.1, 2.05], "O45": [5.02, 6.34, 1.87], "O46": [7.47, 2.22, 0.49], "O47": [5.77, 5.27, 11.04], "O48": [8.82, 7.84, 8.15], "O49": [6.4, 3.51, 9.19], "O50": [4.69, 9.06, 8.51], "O51": [9.15, 0.14, 1.98], "O52": [9.87, 9.94, 2.9], "O53": [4.3, 8.8, 1.39], "O54": [5.83, 2.0, 2.27], "O55": [2.04, 4.97, 5.07], "O56": [7.78, 6.66, 4.2], "O57": [4.47, 3.91, 0.88], "O58": [8.12, 3.71, 7.21], "O59": [2.02, 1.0, 7.81], "O60": [5.23, 5.86, 8.55], "O61": [1.74, 7.43, 4.76], "O62": [2.45, 8.1, 10.43], "O63": [8.56, 4.93, 9.47], "O64": [5.99, 1.1, 5.02], "O65": [6.79, 4.5, 1.77], "O66": [2.13, 4.4, -0.09], "O67": [7.2, 9.95, 3.24], "O68": [10.13, 1.73, 6.39], "O69": [0.36, 5.96, 1.21], "O70": [8.37, 9.26, 0.91], "O71": [1.72, 9.71, 6.63], "O72": [3.01, 10.9, 9.09], "O73": [3.08, 0.7, 5.34], "O74": [7.27, -1.31, 8.09], "O75": [9.26, 10.97, 7.5], "O76": [0.87, 5.91, 10.16], "O77": [10.39, 10.8, 5.43], "O78": [0.55, 10.12, 9.12], "O79": [3.05, 3.07, 6.58], "O80": [-0.44, 8.03, 10.62], "O81": [4.67, 10.92, 3.02], "O82": [0.99, 2.65, 9.65], "O83": [9.69, 7.99, 5.55], "O84": [0.76, 7.8, 7.92], "O85": [1.76, -0.21, 0.22], "O86": [0.51, 9.14, 1.12], "O87": [6.41, 8.04, 10.59], "O88": [8.33, -0.1, 5.69], "O89": [3.76, 11.34, 0.65], "Si90": [7.13, 2.93, 1.91], "Si91": [9.35, 6.81, 4.5], "Si92": [3.2, 1.47, 6.83], "Si93": [5.55, 5.13, 0.95], "Si94": [10.17, 1.83, 10.39], "Si95": [4.04, 7.54, 2.38], "Si96": [8.38, 10.25, 2.23], "Si97": [0.35, 9.21, 2.73], "Si98": [4.81, 8.63, 6.88], "Si99": [9.75, 0.18, 6.35], "Si100": [8.0, 3.52, 8.86], "Si101": [7.07, 9.29, 11.37], "Si102": [0.84, 4.42, 0.93], "Si103": [4.27, 6.06, 7.24], "Si104": [4.78, 10.32, 1.49], "Si105": [3.4, 3.22, 11.27], "Si106": [2.08, 2.71, 3.21], "Si107": [3.43, 4.12, 5.36], "Si108": [5.3, 4.61, 9.61], "Si109": [2.92, 0.67, 0.92], "F110": [4.63, 1.17, 7.47]}}, "gap_in_hse06_ev": 4.62, "gap_in_r2scan_ev": 3.65, "levels": [{"charges": "+1/0", "above_valence_edge_in_hse06_ev": 3.93, "below_conduction_edge_in_hse06_ev": 0.69, "above_valence_edge_in_r2scan_ev": 3.72, "notes_on_hse06": ["Here the spin changes on the atoms beside the F, and hardly on the F itself."]}, {"charges": "0/−1", "above_valence_edge_in_hse06_ev": 3.66, "below_conduction_edge_in_hse06_ev": 0.96, "above_valence_edge_in_r2scan_ev": 2.6, "notes_on_hse06": ["Here the spin changes on the atoms beside the F, and hardly on the F itself."]}, {"charges": "+1/−1", "above_valence_edge_in_hse06_ev": 3.79, "below_conduction_edge_in_hse06_ev": 0.83, "above_valence_edge_in_r2scan_ev": 3.16}], "vertical_levels": [{"from_charge": "0", "to_charge": "+1", "above_valence_edge_in_hse06_ev": 2.72, "below_conduction_edge_in_hse06_ev": 1.9}, {"from_charge": "−1", "to_charge": "0", "above_valence_edge_in_hse06_ev": 0.91, "below_conduction_edge_in_hse06_ev": 3.71}], "u_by_charge_in_hse06_ev": {"0": -0.27}, "states_in_hse06": [{"charge": "+1", "unpaired_electrons": 0, "lowest_of_the_charges_tried_at_fermi_levels": "below 3.79 eV", "formation_energy_in_hse06_ev": -2.3, "formation_energy_in_r2scan_ev": -1.63, "correction_included_in_hse06_ev": 0.15, "bonds_of_the_added_F": "Si at 1.66, Hf at 2.13 Å", "unpaired_electrons_tried_in_either_method": [0], "starts": {"HSE06": 2, "r²SCAN": 7}, "largest_force_ev_per_angstrom": 0.023, "relaxed_positions_of_atoms_that_moved_over_0.15_angstrom": {"Si92": [3.07, 1.51, 6.75]}}, {"charge": "0", "unpaired_electrons": 1, "carriers": "on or beside the defect", "formation_energy_in_hse06_ev": 1.63, "formation_energy_in_r2scan_ev": 2.1, "bonds_of_the_added_F": "Si at 1.64, Hf at 2.18 Å", "atoms_with_most_spin": [{"atom": "Hf15", "spin": 0.39, "from_the_added_atom_angstrom": 2.2, "bonds": "N at 1.99, O at 2.14, O at 2.14, O at 2.15, F at 2.18, N at 2.38 Å"}, {"atom": "Hf1", "spin": 0.18, "from_the_added_atom_angstrom": 3.6, "bonds": "O at 1.94, O at 1.98, O at 2.09, N at 2.15, O at 2.30 Å"}], "other_minima": [{"uncorrected_energy_over_this_in_hse06_ev": 0.51, "unpaired_electrons": 1}], "unpaired_electrons_tried_in_either_method": [1], "starts": {"HSE06": 2, "r²SCAN": 15}, "largest_force_ev_per_angstrom": 0.016, "relaxed_positions_of_atoms_that_moved_over_0.15_angstrom": {"Hf1": [6.12, 11.1, 4.88], "Hf11": [6.98, 8.34, 8.78], "Hf15": [5.47, -0.49, 8.36], "N21": [5.99, 7.46, 6.71], "O64": [5.88, 1.27, 5.09], "O67": [7.22, 10.1, 3.4], "O68": [10.34, 1.77, 6.46], "O70": [8.27, 9.22, 1.05], "O74": [7.34, -1.51, 8.15], "O88": [8.41, 0.18, 5.69], "Si92": [3.04, 1.5, 6.76], "F110": [4.49, 1.24, 7.46]}}, {"charge": "−1", "unpaired_electrons": 0, "carriers": "on or beside the defect", "lowest_of_the_charges_tried_at_fermi_levels": "above 3.79 eV", "formation_energy_in_hse06_ev": 5.29, "formation_energy_in_r2scan_ev": 4.69, "correction_included_in_hse06_ev": 0.09, "bonds_of_the_added_F": "Si at 1.84, Hf at 2.11 Å", "shortest_new_or_shortened_unbridged_contacts_between_the_films_cations": ["Hf7–Si92 at 2.78 Å"], "other_minima": [{"uncorrected_energy_over_this_in_hse06_ev": 0.18, "unpaired_electrons": 0}, {"uncorrected_energy_over_this_in_hse06_ev": 0.53, "unpaired_electrons": 2, "carriers": "some away from the defect"}, {"uncorrected_energy_over_this_in_hse06_ev": 0.69, "unpaired_electrons": 0, "carriers": "some trapped elsewhere in the film"}], "unpaired_electrons_tried_in_either_method": [0, 2], "starts": {"HSE06": 4, "r²SCAN": 25}, "largest_force_ev_per_angstrom": 0.043, "relaxed_positions_of_atoms_that_moved_over_0.15_angstrom": {"Hf2": [5.79, 0.71, 11.55], "Hf6": [9.85, 1.77, 2.24], "Hf7": [1.65, 0.16, 4.35], "Hf8": [2.88, 9.27, 4.91], "N23": [6.36, 0.51, 9.69], "N26": [1.56, 9.79, 3.47], "N27": [3.49, 2.99, 4.23], "N28": [1.48, 4.13, 2.56], "N36": [6.1, 10.68, 0.31], "O51": [8.99, 0.06, 1.98], "O59": [1.85, 1.06, 7.96], "O67": [7.15, 9.72, 3.17], "O73": [3.59, -0.18, 4.77], "O79": [2.87, 3.17, 6.81], "O81": [4.92, 10.94, 2.84], "O88": [8.39, -0.21, 5.53], "Si92": [2.55, 1.54, 6.6], "Si107": [3.37, 4.09, 5.5], "F110": [4.23, 1.07, 7.18]}}]}